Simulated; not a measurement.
{"formula": "NaCoHfS3", "space_group": "P2_1/m", "property": "refractive index and optical absorption", "method": {"name": "r²SCAN by independent particles, moved to HSE06's gap, without excitons, local fields, phonons or spin–orbit coupling", "program": "dft", "known_error": "We have no test on magnets, and in our tests on 54 other crystals with direct gaps over 1.2 eV, it missed the refractive index measured below the gap by 3% on average."}, "notes": ["In a magnet one shift for all transitions is crude, and those within an ion's own shell, which colour many such crystals, are missing.", "HSE06 can open a false gap in a magnetic chalcogenide, pnictide or intermetallic compound of V, Cr, Fe, Co or Ni that is really a metal, or make a real gap far too wide: in one of our tests three times the measured one.", "The onsets share the error of HSE06's gap. In our tests on 44 magnetic insulators of 3d metals, HSE06 missed the measured gap, mostly an edge of absorption, by 0.7 eV on average, and was usually too wide.", "The remaining notes are on the crystal's structure and ground state.", "r²SCAN's large moments can open a gap in a chalcogenide or pnictide of Fe, Co or Ni that is really a metal, as FeSe is, though a real gap may also be over twice as wide.", "r²SCAN can choose the wrong magnetic order, or give one to a crystal that really has none.", "r²SCAN puts the magnetic metals Cr, Fe and Co too low in energy beside many of their compounds, so this crystal's energy above the hull may be too high."], "caution": "Some of these results are doubtful; see the notes after them.", "structure": {"cell": {"a": 7.795, "b": 3.612, "c": 8.766, "beta": 107.93}, "sites": [["Na", "2e", 0.2135, 0.25, 0.2454], ["Co", "2e", 0.0793, 0.25, 0.5902], ["Hf", "2e", 0.6879, 0.25, 0.1712], ["S", "2e", 0.0982, 0.25, 0.8578], ["S", "2e", 0.5562, 0.25, 0.8541], ["S", "2e", 0.769, 0.25, 0.4733]], "relaxed_in": "r²SCAN", "starting_structure": "a calculated one from the Alexandria database"}, "values": {"refractive_index_at_long_wavelengths": 3.0, "electronic_permittivity": 9.02, "refractive_index_at_589_nm": 2.49, "refractive_index_at_589_nm_by_polarisation": {"along b": 2.2, "at 25° from c": 2.47, "at 43° from a": 2.81}, "birefringence_at_long_wavelengths": 0.972, "birefringence_at_589_nm": 0.607, "abbe_number": null, "onset_of_direct_absorption_at_1_per_μm_eV": 1.2, "onset_above_band_gap_eV": 0.19, "onset_of_direct_absorption_at_10_per_μm_eV": 1.29, "direct_absorption_at_589_nm_per_μm": 12, "efficiency_of_an_ideal_solar_cell_0.5_μm_thick_by_direct_absorption_percent": 26.7}, "ground_state": {"method": "r²SCAN", "program": "dft", "energy_above_hull_meV_per_atom": 30, "magnetic_order": "ferromagnetic", "kind_of_order_is_decided_in_this_method": false}, "notes_on_the_results": {"notes": ["Every transition is moved up by 0.46 eV, which makes the least direct gap 1.13 eV, as in HSE06. The band gap in HSE06 is 1.01 eV, and without a phonon or the flip of a spin nothing is absorbed between the two.", "The transition across r²SCAN's least direct gap, at Γ, is forbidden or nearly so: its Kane energy 2|p|²/m is under 0.01 eV. The first transition at that point whose mean Kane energy is 1 eV or more lies 1.44 eV higher.", "The polarisations' onsets lie close together: their spread, from where one reaches 1 per μm to where all do, is 0.07 eV.", "Up to 8 eV, the mean ε₂, smoothed by 0.1 eV, has peaks of 10 at 1.5 eV, 7.6 at 3.5 eV and 7.4 at 7.6 eV.", "Light of 589 nm lies above the direct gap, so the index there is the real part of a complex one, which we haven't tested and which can change fast with the wavelength. The mean index rises by 0.2956 from 656 to 486 nm, for an Abbe number of 5.0, which doesn't count, since the crystal absorbs at or near those wavelengths.", "Sunlight (AM1.5G) offers 47.8 mA/cm² above the band gap of 1.01 eV, of which a film 500 nm thick on a mirror, with no reflection at its front, absorbs 40.6 by direct transitions. With only the radiative loss of a perfect absorber with that gap, a film's efficiency would be 26.7%.", "The remaining notes are on the crystal's structure and ground state.", "The magnetic order is undecided, since the lowest states are too close to rank with confidence."]}, "run_times": {"this_property": ["HSE06 single point with band energies (12 atoms, 36 k-points, bands at 8 k-points, spin-polarised): 45 s on 16 vCPUs (AMD EPYC).", "r²SCAN single point with independent-particle optics (12 atoms, 168 k-points, 84-point k-mesh for the optics, 138 bands, k·p interpolation between the k-points, spin-polarised): 61 s on 16 vCPUs (Intel Xeon).", "r²SCAN single point with independent-particle optics (12 atoms, 168 k-points, 1 k-point for the optics, 38 empty bands, spin-polarised): 48 s on 16 vCPUs (Intel Xeon).", "Together these used 41 vCPU-minutes."]}}